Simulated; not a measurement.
{"formula": "Sr2Pt2Cd", "space_group": "Immm", "property": "surface energy and work function", "of": {"face": "(0 0 1)", "termination": "Sr, with Pt2Cd at 1.84 Å beneath it as cut"}, "method": {"name": "r²SCAN on a slab", "program": "dft", "known_error": "In our r²SCAN tests, work functions were 0.2 eV too low on average and up to 0.7 (37 faces of 16 crystals), and five elements' mean surface energies within 21% of measurement; compounds' are untested."}, "notes": ["The surface stress is rough: in our test on one face of a metal, it went from 0.8 to 1.9 N/m with the mesh and the thickness.", "The cut breaks 14.7 Sr–Cd (3.57 Å), 14.7 Sr–Pt (3.19 Å) and 14.7 Sr–Sr (3.86 Å) bonds per nm², for the two new faces together.", "The slab is bare and stoichiometric. A learned potential (PET-OMat) chose its cut and starting positions, from which r²SCAN relaxed it. A reconstruction may have been missed, and no other thickness was tried.", "The values leave out spin–orbit coupling."], "structure": {"cell": {"a": 4.552, "b": 5.966, "c": 9.168}, "sites": [["Sr", "4i", 0, 0, 0.2996], ["Pt", "4g", 0, 0.2726, 0], ["Cd", "2b", 0, 0.5, 0.5]], "relaxed_in": "r²SCAN", "starting_structure": "a measured one from the Crystallography Open Database", "slab": {"atoms": 15, "thickness_A": 13.8, "surface_cell": {"a": 4.55, "b": 5.97, "gamma": 90.0}}}, "values": {"surface_energy_J_per_m2": 0.72, "work_function_eV": 2.26, "tensile_surface_stress_averaged_over_directions_N_per_m": 1.7, "outer_atoms_move_out_from_slab_middle_A": {"Sr": -0.12}}, "ground_state": {"method": "r²SCAN", "program": "dft", "energy_above_hull_meV_per_atom": 1, "magnetic_order": "none"}, "run_times": {"this_property": ["The learned potential PET-OMat, first guess at the structure, which DFT may not use (5 atoms): 12 s on 4 vCPUs (AMD EPYC).", "The learned potential PET-OMat, screening and relaxations of candidate slabs, 3 runs (at most 112 atoms): from 33 s (1 face) to 1.8 min (12 faces) on 16 vCPUs, summing to 3.0 min.", "r²SCAN relaxation in a fixed cell (15 atoms, 56 k-points, cell with vacuum, 4 steps): 58 s on 4 vCPUs (Intel Xeon 6975P-C).", "r²SCAN relaxation in a fixed cell, 4 runs (cell with vacuum, 4 steps): from 34 s (20 atoms, 49 k-points) to 79 s (30 atoms, 35 k-points) on 16 vCPUs, summing to 3.6 min.", "r²SCAN single point, 4 runs: from 57 s (5 atoms, 1,600 k-points) to 1.7 min (5 atoms, 1,872 k-points) on 4 vCPUs (Intel Xeon), summing to 5.7 min.", "r²SCAN single point, 4 runs: from 16 s (10 atoms, 960 k-points) to 2.0 min (30 atoms, 70 k-points, cell with vacuum) on 16 vCPUs, summing to 3.5 min.", "r²SCAN single point, 2 runs: 4 s (10 atoms, 910 k-points) and 5 s (40 atoms, 60 k-points, cell with vacuum) on one H100 GPU.", "Together these used 3.2 vCPU-hours and 9 s of an H100.", "These runs were for 5 cuts of its faces together."]}}